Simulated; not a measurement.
{"formula": "Cd3ZnSe4", "space_group": "P-43m", "property": "point defect", "of": {"defect": "Li on Cd's site"}, "method": {"name": "r²SCAN+rVV10 supercell at one k-point, searched from several starting structures in PBEsol, corrected for its size, and set against HSE06's band edges", "program": "VASP 6.6.1, with our DFT code for the band edges and the permittivity, and pydefect 0.10.1 for the correction", "known_error": "Twenty-four acceptors' levels were 0.26 eV from measured ones on average, and mostly too deep, and localised holes were up to 0.8 eV too deep; formation energies were 0.5 eV off for Schottky and Frenkel pairs, nearly all in halides, and a like calculation of neutral oxygen vacancies was 0.8 eV off."}, "notes": ["Charges from +1 to −1 were calculated, in a supercell of 48 atoms whose images lie 10.4 Å apart. There, at one mean-value k-point, away from Γ, VASP relaxed eight defect structures with PBEsol, and then, with r²SCAN+rVV10, the best at each charge that the defect held. A relaxation stops, often at its first step in the second functional, once it is predicted to gain under 4 meV more in the first or 8 meV in the second, and that gain is counted. One that runs out of steps may have up to 50 meV left. The size correction (after Kumagai and Oba) uses a static permittivity of 9.8.", "Only the nearest neighbours are listed, so longer bonds may be left out.", "The remaining notes are on the crystal's structure and ground state.", "The gap in r²SCAN+rVV10 is typically 20 to 30% too narrow, by our tests."], "caution": "Some of these results are doubtful; see the notes after them.", "structure": {"cell": {"a": 5.984}, "sites": [["Cd", "3c", 0, 0.5, 0.5], ["Zn", "1a", 0, 0, 0], ["Se", "4e", 0.2376, 0.2376, 0.2376]], "relaxed_in": "r²SCAN+rVV10", "starting_structure": "a calculated one from the Materials Project"}, "values": {"host_band_gap_eV": 1.7, "stable_charges": [0, -1], "further_charges_may_be_stable": true, "transition_levels": [{"charges": "0/-1", "above_valence_band_eV": 0.13, "below_conduction_band_eV": 1.57}], "formation_energy_with_fermi_level_at_valence_band_top_eV": {"+1": 1.38, "0": 1.03, "-1": 1.16}, "formation_energy_with_fermi_level_in_mid_gap_eV": 0.31, "growth_for_these_energies": {"favours_the_defect": "most", "chemical_potentials_from_elements_at_0_K_eV": {"Li": -2.13, "Cd": -1.45}, "in_equilibrium_with": ["the phases into which the crystal would decompose, in its place", "elemental Se", "solid ZnSe from the Materials Project", "solid Li₂Se from the Materials Project"]}, "unpaired_electrons": {"0": 1, "-1": 0}}, "ground_state": {"method": "r²SCAN+rVV10", "program": "our DFT code", "energy_above_hull_meV_per_atom": 9, "magnetic_order": "none"}, "notes_on_the_results": {"notes": ["Aligned by the mean electrostatic potential, HSE06's valence-band top lies 0.28 eV below r²SCAN+rVV10's, and its conduction-band bottom 0.25 eV above r²SCAN+rVV10's, whose gap is 1.16 eV with the supercell's settings. Unless it is said below, a deep level stays put while those edges move, so its depth changes by that edge's shift.", "At the level (0/−1) the hole is localised on a single Se (one with 2 Cd, 1 Li and 1 Zn neighbours). Its energy is taken from the orbital that it empties, in the distorted cell with that orbital filled, since r²SCAN would spread it out, and moves with the valence-band top from r²SCAN to HSE06. In our tests holes that spread this far over their neighbours came out 0.2 to 0.3 eV too deep in a cell of the usual size. So this acceptor may really be shallow. It isn't known whether the defect can turn positive, since no starting structure put a second hole into the first one's distortion.", "At a charge of −1, it has 4 Se at 2.53 Å, where Cd had 4 Se at 2.64 Å. At a charge of 0 the defect has the localised hole. 53% of its orbital is on one Se, with 13% in all on two more Se nearby. The first Se's bond to Zn, of 2.43 Å, lengthens by 0.07 Å, its bond to Li, of 2.54 Å, lengthens by 0.41 Å, and its 2 bonds to Cd, of 2.61 Å, lengthen by 0.07 Å. The Se moves 0.32 Å relative to those neighbours.", "At a charge of +1 it or the atoms near it can rearrange, but the best such structure that was found misses being stable by 0.34 eV where it comes nearest: it has 4 Se at 2.41 to 2.54 Å, where Cd had 4 Se at 2.64 Å, and lies 0.4 Å off the site, and 2 Se atoms have moved 0.9 Å off their sites.", "These energies put the crystal 9 meV per atom above its competing phases of other formulas, which is within the functional's error, so it is taken as level with them, which narrows the chemical potentials' range or fixes them.", "These further numbers aren't settled. The distortion that traps the hole costs 0.44 eV, so that its light would peak at 1.13 eV.", "With the Fermi level less than 0.53 eV below the conduction-band bottom its energy is below zero, so it would form until it had pushed the Fermi level back."]}, "run_times": {"this_property": ["Our DFT code, r²SCAN single point, 2 runs (8 atoms): 8 s (54 k-points) and 8 s (256 k-points) on 4 vCPUs (AMD EPYC).", "Our DFT code, r²SCAN single point with band energies, 3 runs (8 atoms): from 5 s (5×5×5 k-mesh, bands at 4 k-points) to 9 s (54 k-points, bands at 19 k-points) on 4 vCPUs (AMD EPYC), summing to 21 s.", "Our DFT code, HSE06 single point (8 atoms, 5×5×5 k-mesh): 32 s on 16 vCPUs (AMD EPYC).", "Our DFT code, r²SCAN DFPT Γ-point phonons, permittivity and Born charges with their ground state (8 atoms, 108 k-points, 500-point k-mesh for the density and further k-points of its own for the field's response): 44 s on 16 vCPUs (AMD EPYC).", "pydefect, finite-size charge corrections, 13 runs: 2 to 3 s each on 4 vCPUs (AMD EPYC), summing to 32 s.", "Its runs, timed or not, include those on the perfect crystal, and any on an element, but not those behind its hull of competing phases."]}}